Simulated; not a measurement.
{"material": "Y₀.₅Bi₀.₅Al₀.₂₅Sc₀.₇₅O₃/BiGaO₃ on Sr₀.₅Pb₀.₅GeO₃(001)", "family": "junctions of perovskite oxides", "design": {"substrate": "Sr0.5Pb0.5GeO3", "face": "001", "first": "Y0.5Bi0.5Al0.25Sc0.75O3", "second": "BiGaO3"}, "junction": "Y₀.₅Bi₀.₅Al₀.₂₅Sc₀.₇₅O₃/BiGaO₃ on Sr₀.₅Pb₀.₅GeO₃(001)", "structure": "perovskite", "substrate": "Sr₀.₅Pb₀.₅GeO₃", "face": "(001)", "method": {"program": "dft", "version": "0.2.0 for most permittivities and relaxations of superlattices", "settings": "PAW at 520 eV. Each layer is relaxed in r²SCAN as a strained bulk crystal. Its band edges are those of a dielectric-dependent hybrid, which is PBE0 with its share of exact exchange set once to the inverse of the layer's electronic permittivity in r²SCAN. r²SCAN adds the shifts from a finer k-mesh and from spin–orbit coupling. The potentials at the atoms of an r²SCAN superlattice line up the two layers, whose middles are held while the interfaces relax, and the barriers are the mean of its two interfaces'."}, "check_against_measurements": {"summary": "The barrier for holes was compared with five measured junctions (Schafranek et al., 2011; Treske et al., 2015; Baniecki et al., 2017; Kim et al., 2019; Hoffmann et al., 2026), which are too few for a verdict. Two of the five are photoemission values that their authors think 0.3 and 0.4 eV too small, and two more junctions were left out since laboratories disagree. Its mean error was 0.58 eV in a value, more than the measured values' mean size of 0.34 eV, and 0.43 eV in a change between two junctions, which beats predicting no change (0.73 eV) only through one of the five. Two barriers calculated as 1.1 eV were measured as 0.16 and 0.30 eV, and one calculated as −0.54 eV as 0.15 eV. HSE06, which hadn't been chosen beforehand, did better on the same five, with 0.37 eV in a value and 0.16 eV in a change. The barrier for electrons did worse than predicting no change, with a mean error of 1.2 eV on six junctions, whose values were derived from valence offsets and gaps, or from tunnelling fits that their authors call underestimates (Kim et al., 2017 and 2019; Cho et al., 2021). Alloys and the gaps are unchecked.", "properties": {"barrier for holes": {"bar": "missed, with too few cases, an error in a change of 0.43 eV, against a bar of 0.35 and 0.73 for predicting no change, and an error in a value of 0.58 eV, against a bar of 0.17", "least_change_taken_as_resolved": "0.75 eV"}}, "failed": {"barrier for electrons": "an error in a change of 0.83 eV, against a bar of 0.13 and 0.27 for predicting no change"}}, "warnings": "An alloy is one small ordered cell, the interfaces are undoped, and the atoms don't vibrate. Whether a layer could be grown, or would relax its strain, separate or take another structure, is untested. Each bulk layer keeps a centre of inversion, so a ferroelectric is calculated unpolarised. The superlattice's free planes can polarise. In five junctions with a titanate, barring their moves in the plane changed the r²SCAN line-up by up to 0.05 eV. Relaxed in the DFT code's r²SCAN, eleven alloys' lattice constants lay from 0.1% below to 0.8% above the interpolated ones, so an alloy's strains can be out by that much. Two B cations in equal amounts are in rock-salt order, whose gap may be far from a random alloy's. The layers share an AO plane at one interface and a BO₂ plane at the other, and the barriers are the mean of the two. Those planes leave no charge even where the cations' valences differ, so any electron gas is left out.", "definitions": "The barrier for electrons is the second layer's conduction edge less the first's, and that for holes is the first's valence edge less the second's. Of the four methods, the last is the result, and the only one that the check against measurements speaks of. The substrate only sets the lattice in the plane. Strain is positive under tension, against a lattice that in an alloy is interpolated linearly between calculated ones.", "barriers_from_the_first_layer_into_the_second_eV": {"r²SCAN": {"electrons": -0.602, "holes": 0.279}, "HSE06": {"electrons": -0.7, "holes": 0.329}, "dielectric-dependent hybrid": {"electrons": -0.751, "holes": 0.153}, "that hybrid with spin–orbit coupling": {"electrons": -0.724, "holes": 0.19}}, "calculated_alignment": "staggered (type II)", "layers": [{"material": "Y₀.₅Bi₀.₅Al₀.₂₅Sc₀.₇₅O₃", "is_an_ordered_model_of_an_alloy": true, "strains_along_the_cell_vectors_in_the_plane_percent": [-2.65, -2.65], "principal_strains_in_the_plane_percent": [-2.65, -2.65], "strain_along_the_growth_percent": 3.03, "mean_bonds_A": {"Al–O": 1.94, "Sc–O": 2.078}, "mean_B_O_B_angles_degrees": {"in the plane": 144.0, "across the plane": 146.4}, "electronic_permittivity_r2scan": 5.09, "share_of_exact_exchange": 0.196, "orbitals_of_the_edges_r2scan": {"valence": {"O 2p": 0.778, "Y 4d": 0.015, "Bi 6s": 0.196, "Bi 6p": 0.006}, "conduction": {"O 2s": 0.077, "O 2p": 0.123, "Al 3p": 0.011, "Sc 4s": 0.008, "Sc 3d": 0.251, "Y 5s": 0.008, "Y 4d": 0.098, "Bi 6p": 0.42}}, "gap_eV": {"r²SCAN": 3.749, "HSE06": 4.421, "dielectric-dependent hybrid": 4.73, "that hybrid with spin–orbit coupling": 4.021}, "structure_before_relaxing_A": {"symbols": ["O", "O", "O", "O", "O", "O", "O", "O", "O", "O", "O", "O", "Al", "Sc", "Sc", "Sc", "Y", "Bi", "Y", "Bi"], "cell": [[5.404, 0.0, 0.0], [0.0, 5.404, 0.0], [0.0, 0.0, 7.977433]], "positions": [[1.2159, 1.4861, -0.199443], [3.9179, 1.2159, 0.199443], [1.4861, 4.1881, -0.199443], [4.1881, 3.9179, 0.199443], [0.27019, 0.0, 1.994358], [2.43181, 2.702, 1.994358], [1.2159, 1.4861, 4.18816], [3.9179, 1.2159, 3.789273], [1.4861, 4.1881, 4.18816], [4.1881, 3.9179, 3.789273], [-0.27019, 0.0, 5.983075], [2.97219, 2.702, 5.983075], [0.0, 0.0, 0.0], [2.702, 2.702, 0.0], [0.0, 0.0, 3.988717], [2.702, 2.702, 3.988717], [2.702, 0.0, 1.994358], [0.0, 2.702, 1.994358], [2.702, 0.0, 5.983075], [0.0, 2.702, 5.983075]]}, "structure_after_relaxing_A": {"symbols": ["O", "O", "O", "O", "O", "O", "O", "O", "O", "O", "O", "O", "Al", "Sc", "Sc", "Sc", "Y", "Bi", "Y", "Bi"], "cell": [[5.404, 0.0, 0.0], [0.0, 5.404, 0.0], [0.020472, 0.022365, 8.087721]], "positions": [[1.066821, 1.535236, 7.660494], [3.857731, 1.031375, 0.430212], [1.566741, 4.39499, 7.657509], [4.357651, 3.891129, 0.427227], [0.625019, 0.128837, 1.921824], [2.168471, 2.93974, 2.00239], [1.081239, 1.63548, 4.596347], [3.713754, 1.020769, 3.541847], [1.710717, 4.405596, 4.545874], [4.343233, 3.790885, 3.491374], [4.799453, -0.106472, 6.165897], [3.256, 2.486625, 6.085331], [-0.0, 0.0, 0.0], [2.702, 2.702, 0.0], [0.010236, 0.011183, 4.043861], [2.712236, 2.713183, 4.043861], [2.817999, -0.25222, 1.974929], [-0.060036, 2.473435, 1.94588], [2.606473, 0.274585, 6.112792], [0.080508, 2.95293, 6.141841]]}}, {"material": "BiGaO₃", "is_an_ordered_model_of_an_alloy": false, "strains_along_the_cell_vectors_in_the_plane_percent": [-1.48, -1.48], "principal_strains_in_the_plane_percent": [-1.48, -1.48], "strain_along_the_growth_percent": 1.46, "mean_bonds_A": {"Ga–O": 1.988}, "mean_B_O_B_angles_degrees": {"in the plane": 151.6, "across the plane": 153.5}, "electronic_permittivity_r2scan": 6.18, "share_of_exact_exchange": 0.162, "orbitals_of_the_edges_r2scan": {"valence": {"O 2p": 0.818, "Bi 6s": 0.169}, "conduction": {"O 2s": 0.111, "O 2p": 0.22, "Bi 6p": 0.661}}, "gap_eV": {"r²SCAN": 3.427, "HSE06": 4.051, "dielectric-dependent hybrid": 4.132, "that hybrid with spin–orbit coupling": 3.487}, "structure_before_relaxing_A": {"symbols": ["O", "O", "O", "O", "O", "O", "O", "O", "O", "O", "O", "O", "Ga", "Ga", "Ga", "Ga", "Bi", "Bi", "Bi", "Bi"], "cell": [[5.404, 0.0, 0.0], [0.0, 5.404, 0.0], [0.0, 0.0, 7.826554]], "positions": [[1.2159, 1.4861, -0.195663], [3.9179, 1.2159, 0.195663], [1.4861, 4.1881, -0.195663], [4.1881, 3.9179, 0.195663], [0.270201, 0.0, 1.956638], [2.431799, 2.702, 1.956638], [1.2159, 1.4861, 4.10894], [3.9179, 1.2159, 3.717614], [1.4861, 4.1881, 4.10894], [4.1881, 3.9179, 3.717614], [-0.270201, 0.0, 5.869915], [2.972201, 2.702, 5.869915], [0.0, 0.0, 0.0], [2.702, 2.702, 0.0], [0.0, 0.0, 3.913277], [2.702, 2.702, 3.913277], [2.702, 0.0, 1.956638], [0.0, 2.702, 1.956638], [2.702, 0.0, 5.869915], [0.0, 2.702, 5.869915]]}, "structure_after_relaxing_A": {"symbols": ["O", "O", "O", "O", "O", "O", "O", "O", "O", "O", "O", "O", "Ga", "Ga", "Ga", "Ga", "Bi", "Bi", "Bi", "Bi"], "cell": [[5.404, 0.0, 0.0], [0.0, 5.404, 0.0], [0.0, 0.0, 7.870367]], "positions": [[1.089144, 1.595157, 7.545377], [3.791144, 1.106843, 0.324991], [1.612856, 4.297157, 7.545377], [4.314856, 3.808843, 0.324991], [0.452497, 0.096317, 1.967592], [2.249503, 2.798317, 1.967592], [1.089144, 1.595157, 4.260175], [3.791144, 1.106843, 3.610193], [1.612856, 4.297157, 4.260175], [4.314856, 3.808843, 3.610193], [4.951503, -0.096317, 5.902776], [3.154497, 2.605683, 5.902776], [0.0, 0.0, -0.0], [2.702, 2.702, -0.0], [-0.0, 0.0, 3.935184], [2.702, 2.702, 3.935184], [2.73768, -0.207959, 1.967592], [-0.03568, 2.494041, 1.967592], [2.66632, 0.207959, 5.902776], [0.03568, 2.909959, 5.902776]]}}], "superlattice": {"thicknesses_A": {"BiGaO₃": 21.6, "Y₀.₅Bi₀.₅Al₀.₂₅Sc₀.₇₅O₃": 26.3}, "atoms_held": [1, 3, 6, 8, 11, 14, 17, 20, 23, 26, 29, 31, 34, 36, 39, 42, 45, 48, 51, 53, 56, 59, 63, 66, 70, 73, 76, 79, 82, 85, 89, 92, 95, 98, 102, 105, 108, 111, 115, 118], "structure_before_relaxing_A": {"symbols": ["O", "O", "O", "O", "O", "O", "O", "O", "O", "O", "O", "O", "O", "O", "O", "O", "O", "O", "O", "O", "O", "O", "O", "O", "O", "O", "O", "O", "O", "O", "O", "O", "O", "Ga", "Ga", "Ga", "Ga", "Ga", "Ga", "Ga", "Ga", "Ga", "Ga", "Ga", "Bi", "Bi", "Bi", "Bi", "Bi", "Bi", "Bi", "Bi", "Bi", "Bi", "Bi", "O", "O", "O", "O", "O", "O", "O", "O", "O", "O", "O", "O", "O", "O", "O", "O", "O", "O", "O", "O", "O", "O", "O", "O", "O", "O", "O", "O", "O", "O", "O", "O", "O", "O", "O", "O", "O", "O", "O", "Al", "Al", "Al", "Sc", "Sc", "Sc", "Sc", "Sc", "Sc", "Sc", "Sc", "Sc", "Sc", "Y", "Y", "Y", "Bi", "Bi", "Bi", "Y", "Y", "Y", "Y", "Bi", "Bi", "Bi"], "cell": [[5.404, 0.0, 0.0], [0.0, 5.404, 0.0], [0.066534, 0.072686, 47.928602]], "positions": [[1.155678, 1.667843, 47.603612], [1.089144, 1.595157, 7.545377], [1.089144, 1.595157, 15.415744], [3.791144, 1.106843, 8.195358], [3.791144, 1.106843, 16.065725], [1.67939, 4.369843, 47.603612], [1.612856, 4.297157, 7.545377], [1.612856, 4.297157, 15.415744], [4.314856, 3.808843, 8.195358], [4.314856, 3.808843, 16.065725], [0.452497, 0.096317, 1.967592], [0.452497, 0.096317, 9.837959], [0.452497, 0.096317, 17.708326], [2.249503, 2.798317, 1.967592], [2.249503, 2.798317, 9.837959], [2.249503, 2.798317, 17.708326], [1.089144, 1.595157, 4.260175], [1.089144, 1.595157, 12.130542], [1.089144, 1.595157, 20.000909], [3.791144, 1.106843, 3.610193], [3.791144, 1.106843, 11.48056], [3.791144, 1.106843, 19.350927], [1.612856, 4.297157, 4.260175], [1.612856, 4.297157, 12.130542], [1.612856, 4.297157, 20.000909], [4.314856, 3.808843, 3.610193], [4.314856, 3.808843, 11.48056], [4.314856, 3.808843, 19.350927], [4.951503, 5.307683, 5.902776], [4.951503, 5.307683, 13.773143], [3.154497, 2.605683, 5.902776], [3.154497, 2.605683, 13.773143], [3.154497, 2.605683, 21.64351], [0.0, -0.0, -0.0], [5.404, 5.404, 7.870367], [5.404, 5.404, 15.740734], [2.702, 2.702, 7.870367], [2.702, 2.702, 15.740734], [5.404, 5.404, 3.935184], [5.404, 5.404, 11.805551], [5.404, 5.404, 19.675918], [2.702, 2.702, 3.935184], [2.702, 2.702, 11.805551], [2.702, 2.702, 19.675918], [2.73768, 5.196041, 1.967592], [2.73768, 5.196041, 9.837959], [2.73768, 5.196041, 17.708326], [5.36832, 2.494041, 1.967592], [5.36832, 2.494041, 9.837959], [5.36832, 2.494041, 17.708326], [2.66632, 0.207959, 5.902776], [2.66632, 0.207959, 13.773143], [0.03568, 2.909959, 5.902776], [0.03568, 2.909959, 13.773143], [0.03568, 2.909959, 21.64351], [1.051467, 1.518462, 23.238212], [1.071939, 1.540827, 31.325933], [1.092411, 1.563192, 39.413654], [3.862849, 1.036966, 24.095651], [3.883321, 1.059331, 32.183372], [3.903793, 1.081696, 40.271093], [3.857731, 1.031375, 0.430212], [1.551387, 4.378216, 23.235227], [1.571859, 4.400581, 31.322948], [1.592331, 4.422946, 39.410669], [4.362769, 3.89672, 24.092666], [4.383241, 3.919085, 32.180387], [4.403713, 3.94145, 40.268108], [4.357651, 3.891129, 0.427227], [0.630137, 0.134428, 25.587263], [0.650609, 0.156793, 33.674984], [0.671081, 0.179158, 41.762705], [2.173589, 2.945331, 25.667829], [2.194061, 2.967696, 33.75555], [2.214533, 2.990061, 41.843271], [1.086357, 1.641071, 28.261786], [1.106829, 1.663436, 36.349507], [1.127301, 1.685801, 44.437228], [3.718872, 1.02636, 27.207286], [3.739344, 1.048725, 35.295007], [3.759816, 1.07109, 43.382728], [1.715835, 4.411187, 28.211313], [1.736307, 4.433552, 36.299034], [1.756779, 4.455917, 44.386755], [4.348351, 3.796476, 27.156813], [4.368823, 3.818841, 35.244534], [4.389295, 3.841206, 43.332255], [4.784099, 5.280754, 21.743615], [4.804571, 5.303119, 29.831336], [4.825043, 5.325484, 37.919057], [4.845515, 5.347849, 46.006778], [3.261118, 2.492216, 29.75077], [3.28159, 2.514581, 37.838491], [3.302062, 2.536946, 45.926212], [5.409118, 5.409591, 23.665439], [5.42959, 5.431956, 31.75316], [5.450062, 5.454321, 39.840881], [2.707118, 2.707591, 23.665439], [2.72759, 2.729956, 31.75316], [2.748062, 2.752321, 39.840881], [2.702, 2.702, -0.0], [5.419354, 5.420774, 27.7093], [5.439826, 5.443139, 35.797021], [5.460298, 5.465504, 43.884742], [2.717354, 2.718774, 27.7093], [2.737826, 2.741139, 35.797021], [2.758298, 2.763504, 43.884742], [2.823117, 5.157371, 25.640368], [2.843589, 5.179736, 33.728089], [2.864061, 5.202101, 41.81581], [5.349082, 2.479026, 25.611319], [5.369554, 2.501391, 33.69904], [5.390026, 2.523756, 41.786761], [2.591119, 0.257811, 21.69051], [2.611591, 0.280176, 29.778231], [2.632063, 0.302541, 37.865952], [2.652535, 0.324906, 45.953673], [0.085626, 2.958521, 29.80728], [0.106098, 2.980886, 37.895001], [0.12657, 3.003251, 45.982722]]}, "structure_after_relaxing_A": {"symbols": ["O", "O", "O", "O", "O", "O", "O", "O", "O", "O", "O", "O", "O", "O", "O", "O", "O", "O", "O", "O", "O", "O", "O", "O", "O", "O", "O", "O", "O", "O", "O", "O", "O", "Ga", "Ga", "Ga", "Ga", "Ga", "Ga", "Ga", "Ga", "Ga", "Ga", "Ga", "Bi", "Bi", "Bi", "Bi", "Bi", "Bi", "Bi", "Bi", "Bi", "Bi", "Bi", "O", "O", "O", "O", "O", "O", "O", "O", "O", "O", "O", "O", "O", "O", "O", "O", "O", "O", "O", "O", "O", "O", "O", "O", "O", "O", "O", "O", "O", "O", "O", "O", "O", "O", "O", "O", "O", "O", "O", "Al", "Al", "Al", "Sc", "Sc", "Sc", "Sc", "Sc", "Sc", "Sc", "Sc", "Sc", "Sc", "Y", "Y", "Y", "Bi", "Bi", "Bi", "Y", "Y", "Y", "Y", "Bi", "Bi", "Bi"], "cell": [[5.404, 0.0, 0.0], [0.0, 5.404, 0.0], [0.066534, 0.072686, 47.928602]], "positions": [[1.122624, 1.619784, 47.474159], [1.089144, 1.595157, 7.545377], [1.084461, 1.596093, 15.430667], [3.791144, 1.106843, 8.195358], [3.786411, 1.104333, 16.083287], [1.673268, 4.454027, 47.456934], [1.612856, 4.297157, 7.545377], [1.609162, 4.292368, 15.415741], [4.314856, 3.808843, 8.195358], [4.322472, 3.797021, 16.067027], [0.497959, 0.116472, 1.988105], [0.452497, 0.096317, 9.837959], [0.452452, 0.097421, 17.738351], [2.237904, 2.762878, 2.028061], [2.249503, 2.798317, 9.837959], [2.237928, 2.789093, 17.737814], [1.086994, 1.591945, 4.294161], [1.089144, 1.595157, 12.130542], [1.118951, 1.552103, 20.090335], [3.792711, 1.103481, 3.618416], [3.791144, 1.106843, 11.48056], [3.763849, 1.076795, 19.369355], [1.615196, 4.296449, 4.300812], [1.612856, 4.297157, 12.130542], [1.616862, 4.308904, 20.090831], [4.329882, 3.798892, 3.637162], [4.314856, 3.808843, 11.48056], [4.325467, 3.792125, 19.358343], [4.951732, 5.311844, 5.912028], [4.951503, 5.307683, 13.773143], [3.153283, 2.607833, 5.911721], [3.154497, 2.605683, 13.773143], [3.169202, 2.523068, 21.607612], [-0.034813, -0.007638, -0.093071], [5.404, 5.404, 7.870367], [5.405184, 5.399267, 15.758471], [2.702, 2.702, 7.870367], [2.698428, 2.704529, 15.751883], [5.420537, 5.395395, 3.947528], [5.404, 5.404, 11.805551], [5.372502, 5.406703, 19.751286], [2.693653, 2.709776, 3.96114], [2.702, 2.702, 11.805551], [2.705983, 2.709897, 19.699237], [2.748453, 5.238682, 2.008341], [2.73768, 5.196041, 9.837959], [2.727474, 5.21401, 17.740508], [5.368366, 2.473079, 2.018711], [5.36832, 2.494041, 9.837959], [5.360467, 2.491623, 17.705015], [2.665978, 0.207538, 5.926859], [2.66632, 0.207959, 13.773143], [0.033239, 2.911775, 5.914942], [0.03568, 2.909959, 13.773143], [0.053268, 2.948137, 21.634383], [1.075519, 1.521997, 23.204198], [1.071939, 1.540827, 31.325933], [1.089797, 1.562061, 39.401869], [3.880263, 1.048065, 24.026228], [3.883321, 1.059331, 32.183372], [3.897268, 1.080308, 40.252276], [3.803428, 1.025172, 0.367645], [1.566938, 4.390966, 23.18826], [1.571859, 4.400581, 31.322948], [1.587989, 4.420869, 39.399356], [4.376926, 3.911211, 24.038421], [4.383241, 3.919085, 32.180387], [4.397714, 3.940892, 40.249374], [4.434542, 3.774533, 0.327139], [0.642459, 0.141497, 25.553325], [0.650609, 0.156793, 33.674984], [0.664312, 0.174608, 41.728463], [2.17769, 2.961907, 25.633458], [2.194061, 2.967696, 33.75555], [2.207677, 2.988684, 41.819732], [1.096534, 1.64198, 28.249711], [1.106829, 1.663436, 36.349507], [1.134565, 1.681811, 44.413339], [3.730689, 1.042894, 27.16092], [3.739344, 1.048725, 35.295007], [3.764332, 1.084039, 43.340081], [1.710656, 4.40955, 28.206545], [1.736307, 4.433552, 36.299034], [1.767804, 4.470483, 44.319518], [4.346089, 3.813049, 27.112507], [4.368823, 3.818841, 35.244534], [4.384797, 3.846196, 43.289771], [4.837576, 5.295945, 21.695993], [4.802034, 5.301935, 29.815989], [4.825043, 5.325484, 37.919057], [4.824263, 5.34684, 45.900532], [3.26408, 2.494248, 29.738364], [3.28159, 2.514581, 37.838491], [3.308508, 2.539216, 45.889474], [5.448205, 5.422061, 23.6435], [5.42959, 5.431956, 31.75316], [5.445189, 5.454687, 39.824594], [2.69834, 2.719539, 23.624391], [2.72759, 2.729956, 31.75316], [2.743222, 2.750736, 39.82784], [2.717971, 2.726595, -0.026522], [5.424671, 5.42952, 27.683566], [5.439826, 5.443139, 35.797021], [5.464872, 5.468122, 43.821764], [2.72205, 2.727458, 27.685561], [2.737826, 2.741139, 35.797021], [2.755054, 2.770135, 43.848619], [2.843331, 5.172818, 25.589636], [2.843589, 5.179736, 33.728089], [2.855265, 5.200819, 41.794169], [5.351687, 2.498246, 25.564239], [5.369554, 2.501391, 33.69904], [5.380426, 2.529126, 41.757635], [2.613608, 0.269404, 21.631487], [2.607155, 0.281943, 29.771905], [2.632063, 0.302541, 37.865952], [2.639913, 0.346644, 45.887763], [0.090642, 2.961455, 29.797552], [0.106098, 2.980886, 37.895001], [0.110715, 3.000494, 45.95483]]}}, "run_times": ["r²SCAN relaxation of a strained layer in the DFT code, 4 runs (20 atoms): 49 to 142 s each on 16 vCPUs (AMD EPYC, Intel Xeon).", "r²SCAN bands and permittivity of a strained layer in the DFT code, 2 runs (20 atoms): 114 to 187 s each on 16 vCPUs (Intel Xeon).", "r²SCAN, HSE06, dielectric-dependent hybrid and spin–orbit levels of a strained layer in the DFT code, 2 runs (20 atoms): 134 to 177 s each on 16 vCPUs (Intel Xeon).", "r²SCAN relaxation of the superlattice (120 atoms): 218 s on 16 vCPUs (Intel Xeon)."]}